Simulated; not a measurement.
{"formula": "SbSeS5", "space_group": "P1", "property": "electric field gradients and quadrupole couplings", "method": {"name": "r²SCAN+rVV10", "program": "dft", "known_error": "In our tests on 74 crystals, 83 quadrupole couplings of various elements lay typically 10% from the measured ones, and within 25% four times in five, though small ones can be far off."}, "notes": ["The gradients are for atoms at rest. Vzz is the tensor's principal value of largest size. A coupling is the size of eQVzz/h, for the isotope's tabulated quadrupole moment Q (Stone, IAEA, INDC(NDS)-0833, 2021). A site's number counts its element's sites in the structure's order.", "Spin–orbit coupling is left out, which can move the gradients at and beside Sb. In our tests it moved some heavy elements' by next to nothing, and Bi's in Bi₂Se₃ by over half.", "The remaining notes are on the crystal's structure and ground state.", "The gap in r²SCAN+rVV10 is typically 20 to 30% too narrow, by our tests."], "caution": "Some of these results are doubtful; see the notes after them.", "values": {"sites": {"Sb1": {"Vzz_1e21_V_per_m2": -25.6, "asymmetry": 0.29, "Vzz_axis": "at 46° to its shortest bond (to S)", "isotope": "121Sb", "quadrupole_coupling_size_MHz": 337, "highest_NQR_line_MHz": 99.4}, "Sb2": {"Vzz_1e21_V_per_m2": -26.8, "asymmetry": 0.09, "Vzz_axis": "at 57° to its shortest bond (to S)", "isotope": "121Sb", "quadrupole_coupling_size_MHz": 352, "highest_NQR_line_MHz": 105}, "Se1": {"Vzz_1e21_V_per_m2": -57.7, "asymmetry": 0.47}, "Se2": {"Vzz_1e21_V_per_m2": -62.1, "asymmetry": 0.39}, "S1": {"Vzz_1e21_V_per_m2": -20.1, "asymmetry": 0.94, "isotope": "33S", "quadrupole_coupling_size_MHz": 33.7, "highest_NQR_line_MHz": 19.2}, "S2": {"Vzz_1e21_V_per_m2": 22.9, "asymmetry": 0.96, "isotope": "33S", "quadrupole_coupling_size_MHz": 38.4, "highest_NQR_line_MHz": 22.0}, "S3": {"Vzz_1e21_V_per_m2": 19.4, "asymmetry": 0.84, "isotope": "33S", "quadrupole_coupling_size_MHz": 32.5, "highest_NQR_line_MHz": 18.1}, "S4": {"Vzz_1e21_V_per_m2": -20.5, "asymmetry": 0.93, "isotope": "33S", "quadrupole_coupling_size_MHz": 34.4, "highest_NQR_line_MHz": 19.5}, "S5": {"Vzz_1e21_V_per_m2": -28.4, "asymmetry": 0.49, "isotope": "33S", "quadrupole_coupling_size_MHz": 47.7, "highest_NQR_line_MHz": 24.8}, "S6": {"Vzz_1e21_V_per_m2": -27.2, "asymmetry": 0.53, "isotope": "33S", "quadrupole_coupling_size_MHz": 45.7, "highest_NQR_line_MHz": 23.9}, "S7": {"Vzz_1e21_V_per_m2": -27.3, "asymmetry": 0.55, "isotope": "33S", "quadrupole_coupling_size_MHz": 45.8, "highest_NQR_line_MHz": 24.0}, "S8": {"Vzz_1e21_V_per_m2": -21.1, "asymmetry": 0.73, "isotope": "33S", "quadrupole_coupling_size_MHz": 35.4, "highest_NQR_line_MHz": 19.2}, "S9": {"Vzz_1e21_V_per_m2": -21.4, "asymmetry": 0.84, "isotope": "33S", "quadrupole_coupling_size_MHz": 35.9, "highest_NQR_line_MHz": 19.9}, "S10": {"Vzz_1e21_V_per_m2": -25.0, "asymmetry": 0.6, "isotope": "33S", "quadrupole_coupling_size_MHz": 42.0, "highest_NQR_line_MHz": 22.3}}}, "structure": {"cell": {"a": 6.346, "b": 7.174, "c": 9.685, "alpha": 68.86, "beta": 75.93, "gamma": 78.93}, "sites": [["Sb", "1a", 0, 0, 0], ["Sb", "1a", 0.3281, 1.0603, 0.282], ["Se", "1a", 0.1411, 0.1868, 0.5939], ["Se", "1a", 0.8353, 0.6874, 0.5492], ["S", "1a", -0.0565, -0.0406, 0.7675], ["S", "1a", 0.3806, 0.0939, -0.1107], ["S", "1a", 0.5125, 0.9137, 0.0753], ["S", "1a", 0.3535, 0.7039, 0.4556], ["S", "1a", 0.5756, 0.4494, 0.2105], ["S", "1a", 0.4749, 0.6906, 0.6359], ["S", "1a", 0.5967, 0.447, -0.0062], ["S", "1a", 0.6552, 1.1477, 0.3288], ["S", "1a", 0.9225, 0.3727, -0.0781], ["S", "1a", 0.9187, 0.4301, 0.4647]], "relaxed_in": "r²SCAN+rVV10", "starting_structure": "a calculated one from the Alexandria database"}, "ground_state": {"method": "r²SCAN+rVV10", "program": "dft", "energy_above_hull_meV_per_atom": 106, "magnetic_order": "none"}, "notes_on_the_results": {"notes": ["By Löwdin's projections, Sb1's p orbital along the axis of Vzz holds 1.02 electrons, and the two across it 0.74 each on average; Sb2's p orbital along the axis of Vzz holds 1.03 electrons, and the two across it 0.73 each on average. These counts move charge from anions to cations, so they compare only between sites with like neighbours, and to about 0.03 electron. In our tests such counts followed large changes of a gradient, but not always those of about 10%.", "Where the asymmetry is near 1, Vzz's sign and axis say little.", "The remaining notes are on the crystal's structure and ground state.", "The crystal's relaxation moved far from the starting structure."]}, "run_times": {"this_property": ["r²SCAN+rVV10 single point with electric field gradients (14 atoms, 120 k-points): 18 s on 16 vCPUs (AMD EPYC).", "r²SCAN+rVV10 single point (14 atoms, 120 k-points): 24 s on 16 vCPUs (AMD EPYC).", "Together these used 11 vCPU-minutes."]}}